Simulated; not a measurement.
{"formula": "Ti2Ta2Pt", "space_group": "I4/mmm", "property": "Bader charges", "method": {"name": "r²SCAN, with Bader's analysis of the density", "program": "our DFT code", "known_error": "In our tests on over 100 crystals, our DFT code's and VASP's mean charges of an element differed by 0.01 e in the median, and by about 0.3 e at most, in perchlorates, where our DFT code's match a calculation with all the electrons."}, "notes": ["A Bader charge is not an oxidation state: in a salt it's usually smaller, and in an alloy it also counts how the atoms share the space.", "Our own script averages the atoms' charges, and gives any maximum of the density on a bond between two like atoms of a non-metal or metalloid to those atoms.", "Electrons between the atoms, as in an electride, count as an atom's unless the density has a maximum there.", "The values leave out spin–orbit coupling."], "structure": {"cell": {"a": 3.228, "c": 16.019}, "sites": [["Ti", "4e", 0, 0, 0.4034], ["Ta", "4e", 0, 0, 0.1993], ["Pt", "2a", 0, 0, 0]], "relaxed_in": "r²SCAN", "starting_structure": "a calculated one from the Alexandria database"}, "values": {"mean_charges_e": {"Ti": 1.2, "Ta": -0.33, "Pt": -1.75}, "mean_basin_volumes_Å3": {"Ti": 10.6, "Ta": 19.4, "Pt": 23.5}}, "ground_state": {"method": "r²SCAN", "program": "our DFT code", "energy_above_hull_meV_per_atom": 65, "magnetic_order": "none"}, "run_times": {"this_property": ["Our DFT code, r²SCAN single point with Bader charges (5 atoms, 1,125 k-points): 14 s on 4 vCPUs (AMD EPYC)."]}}